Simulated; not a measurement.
{"formula": "Cu2V3Sb(PO4)6", "space_group": "P1", "property": "magnetic ground state among collinear orders", "method": {"name": "r²SCAN+U (U = 1 eV on V)", "program": "dft", "known_error": "On oxides and halides with a U in our tests, it told rightly whether a magnet has a net moment or is an antiferromagnet in 158 of 184, missed measured ordered moments by 0.3 μB on average, and gave an order to 10 of 11 that really have none. Its competing phases and elements may have used any of our builds. Put on one zero, their energies agreed within 0.13 meV per atom in nine of ten, but about one magnetic run in fifty ended in another state."}, "notes": ["The moments are spins alone, and a site's is that within a sphere whose radius is about 0.4 of its atom's shortest bond.", "A label such as Cu2 counts that element's sites, in the structure's order.", "The values with spin–orbit coupling rest on a further run, with no atom moved and the spins started along c. All the others leave it out.", "The polarisation is averaged over about 0.1 eV.", "r²SCAN binds monovalent Cu in oxides too weakly against divalent Cu and the metal, by about 0.1 eV for each Cu atom in our test against measurement. So it makes Cu₂O unstable against CuO and Cu, though the real one is stable.", "With a U, an order of the d orbitals can distort a crystal far more than it really does."], "caution": "Some of these results are doubtful; see the notes after them.", "values": {"magnetic_order": "ferrimagnetic", "kind_of_order_is_decided_in_this_method": false, "net_moment_μB_per_formula_unit": 4.0, "magnetisation_T": 0.1, "site_moments_μB": {"Cu2": -0.59, "Cu1": -0.45, "V2": 1.28, "V1": 1.43, "V3": 1.45, "O11": -0.06, "O7": -0.04, "O9": -0.04, "O1": -0.07, "O22": -0.04}, "spin_polarisation_at_fermi_level_percent": 100, "whole_band_gap_of_the_insulating_spin_eV": 3.56, "with_spin_orbit": {"sizes_of_spin_moments_μB": {"Cu": {"from": 0.45, "to": 0.59}, "V": {"from": 1.28, "to": 1.45}}, "net_spin_moment_μB_per_formula_unit": 4.0}, "without_it_on_the_same_k_points": {"sizes_of_spin_moments_μB": {"Cu": {"from": 0.45, "to": 0.59}, "V": {"from": 1.28, "to": 1.45}}, "net_spin_moment_μB_per_formula_unit": 4.0}, "list_of_orders": [{"order": "the ground state's order (spins opposed in all of the Cu2–V2 pairs at 3.02 Å, all of the Cu2–V1 pairs at 3.43 Å, none of the V1–V2 pairs at 4.51 Å, none of the V1–V3 pairs at 5.04 Å and none at 5.17 Å)", "energy_meV_per_magnetic_atom": 0}, {"order": "spins opposed in all of the Cu2–V2 pairs at 3.02 Å, all of the Cu2–V1 pairs at 3.43 Å, none of the V1–V2 pairs at 4.51 Å, all of the V1–V3 pairs at 5.04 Å and none at 5.17 Å", "energy_meV_per_magnetic_atom": 2.6}, {"order": "spins opposed in none of the Cu2–V2 pairs at 3.02 Å, all of the Cu2–V1 pairs at 3.43 Å, none of the V1–V2 pairs at 4.51 Å, all of the V1–V3 pairs at 5.04 Å and none at 5.17 Å", "energy_meV_per_magnetic_atom": 3.9}, {"order": "the ground state's order (spins opposed in all of the Cu2–V2 pairs at 3.02 Å, all of the Cu2–V1 pairs at 3.43 Å, none of the V1–V2 pairs at 4.51 Å, none of the V1–V3 pairs at 5.04 Å and none at 5.17 Å) with other moments on Cu", "energy_meV_per_magnetic_atom": 7.8}]}, "structure": {"cell": {"a": 8.495, "b": 8.517, "c": 8.589, "alpha": 90.34, "beta": 119.53, "gamma": 119.2}, "sites": [["Cu", "1a", 0, 0, 0], ["Cu", "1a", 0.1456, 0.3887, 0.6903], ["V", "1a", 0.2846, 0.4322, 0.1446], ["V", "1a", 0.6942, 0.0727, 0.3612], ["V", "1a", 0.7071, 0.573, 0.8684], ["Sb", "1a", 0.2698, 0.9146, 0.6322], ["P", "1a", 0.203, 0.764, 0.2432], ["P", "1a", 0.2046, 0.2507, 0.4649], ["P", "1a", 0.4921, 0.2508, 0.0421], ["P", "1a", 0.4937, 0.7514, 0.9611], ["P", "1a", 0.777, 0.7517, 0.5371], ["P", "1a", 0.7853, 0.2382, 0.7685], ["O", "1a", 0.0031, 0.2406, 0.4315], ["O", "1a", 0.0284, 0.7787, 0.0741], ["O", "1a", 0.1562, 0.738, 0.3994], ["O", "1a", 0.1831, 0.0623, 0.4819], ["O", "1a", 0.1987, 0.593, 0.1857], ["O", "1a", 0.2254, 0.2784, 0.3031], ["O", "1a", 0.298, 0.2285, 0.041], ["O", "1a", 0.329, 0.7444, 0.7617], ["O", "1a", 0.3395, 0.5471, 0.9532], ["O", "1a", 0.3827, 0.0845, 0.8689], ["O", "1a", 0.3841, 0.4122, 0.6567], ["O", "1a", 0.4214, 0.9527, 0.3273], ["O", "1a", 0.5664, 0.045, 0.6898], ["O", "1a", 0.5733, 0.9001, 0.1224], ["O", "1a", 0.5846, 0.5886, 0.3536], ["O", "1a", 0.6275, 0.4417, 0.028], ["O", "1a", 0.6403, 0.235, 0.2254], ["O", "1a", 0.6841, 0.7743, 0.961], ["O", "1a", 0.764, 0.7265, 0.7073], ["O", "1a", 0.774, 0.4018, 0.8136], ["O", "1a", 0.8025, 0.9386, 0.5146], ["O", "1a", 0.8419, 0.2616, 0.6201], ["O", "1a", 0.9591, 0.2258, 0.9411], ["O", "1a", 0.9827, 0.7581, 0.5853]], "relaxed_in": "r²SCAN+U (U = 1 eV on V)", "starting_structure": "a calculated one from the Materials Project"}, "ground_state": {"method": "r²SCAN+U", "program": "dft", "energy_above_hull_meV_per_atom": 27}, "notes_on_the_results": {"notes": ["By their coarse meshes of k-points, the list's energies can be several meV off.", "The crystal's relaxation moved far from the starting structure.", "The crystal's relaxation began in space group R3 with 36 atoms in the primitive cell, and didn't keep that symmetry.", "The magnetic order is undecided, since the lowest states are too close to rank with confidence. One of them has opposed spins and no net moment, and the values are for another. Spins are opposed in all of the Cu2–V2 pairs at 3.02 Å and in all of the Cu2–V1 pairs at 3.43 Å.", "This is the lowest state found from 44 collinear starts. The list's distances and energies, per magnetic atom, are from rougher runs with fewer k-points, on the structure relaxed from parallel spins. Some spins of a parallel start turned over by themselves, so there is no relaxed parallel state to compare with. One of the rougher runs did end with its spins parallel on Cu2, V2, V1 and V3 with Cu1 opposed, at +30 on the list's scale. The list leaves out further states, from +4.3 up. The atoms that count as magnetic here are half of the Cu and all of the V.", "The electrons with a U may settle in several states, and this is the lowest that a search found in this cell. The orbitals with a U have less symmetry than the starting structure, and the atoms were free to follow. A run that starts from free atoms' orbitals, with high parallel spins, ends instead in another metallic state. That lies 8 meV per atom above the lowest state that a search of the orbitals finds, with both on a starting guess that a learned potential had relaxed and DFT hadn't.", "The ground state's Fermi level lies about 0.3 eV below a gap of about 0.8 eV, with 2 holes between them for every 36 atoms. It is a half-metal, with its gap in the minority spin.", "The crystal comes out as a metal with its U, which suits insulators: a U favours moments, and an order of charges or orbitals that would open a gap can be missed."]}}